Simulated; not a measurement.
{"formula": "Li4Dy3ScS8", "space_group": "R-3m", "property": "relaxed structure and formation energy", "method": {"name": "r²SCAN", "program": "our DFT code", "known_error": "On compounds of trivalent lanthanides with 4f in the core in our tests, it missed measured volumes by 1.5% and five formation enthalpies by 0.1 eV per atom on average. Its competing phases and elements may have used any of our builds. Put on one zero, their energies agreed within 0.13 meV per atom in nine of ten, but about one magnetic run in fifty ended in another state."}, "notes": ["A learned potential took the relaxation's first steps, and DFT finished it. No distortion of lower symmetry was looked for, except any that an order of spins or orbitals brings, so the crystal may be unstable against one.", "The hull is built from a list of measured and predicted phases of these elements, in the same method. Most of those were relaxed by a learned potential and then loosely by DFT, which in a few left the potential's cell as it was.", "A label such as Li1 counts that element's sites, in the structure's order.", "The formation energy is relative to bcc Li, hcp Dy (taken without spin, though weak 5d moments would lower that metal by about 20 meV per atom in r²SCAN with 4f frozen), hcp Sc (ferromagnetic in r²SCAN, unlike the real metal; the moments lower that metal by about 40 meV per Sc atom) and orthorhombic S₈.", "Our list of phases has no other structure of this formula, so none was compared.", "Dy is calculated as trivalent, with its 4f electrons held in the core, so their moment and levels are left out. Its PAW file is pslibrary's, regenerated with an added f projector that was set by agreement with VASP.", "Holding 4f in the core leaves false steps in formation energy from one lanthanide to the next. The energy above the hull mostly cancels these steps. A frozen 4f shell overstates the lanthanides' contraction. In our r²SCAN tests against measured cells, insulators' volumes were typically 2% too large with Pr or Nd and 1 to 2% too small with Dy to Tm, against 0.5% too large with Y, La or Lu.", "The gap in r²SCAN is usually too narrow, but the 4f levels that are left out, above all Pr's and Tb's, can really lie inside a wide gap, and make the real one narrower still."], "caution": "Some of these results are doubtful; see the notes after them.", "structure": {"cell": {"a": 7.705, "c": 18.445}, "sites": [["Li", "3a", 0, 0, 0], ["Li", "9e", 0.5, 0, 0], ["Dy", "9d", 0.5, 0, 0.5], ["Sc", "3b", 0, 0, 0.5], ["S", "6c", 0, 0, 0.2506], ["S", "18h", 0.1611, 0.8389, 0.5818]], "relaxed_in": "r²SCAN", "before_relaxation": {"source": "a calculated one from the Alexandria database", "space_group": "R-3m", "cell": {"a": 7.721, "c": 18.465}, "sites": [["Li", "3a", 0, 0, 0], ["Li", "9e", 0.5, 0, 0], ["Dy", "9d", 0.5, 0, 0.5], ["Sc", "3b", 0, 0, 0.5], ["S", "6c", 0, 0, 0.2509], ["S", "18h", 0.1611, 0.8389, 0.5821]]}}, "values": {"formation_energy_eV_per_atom": -2.092, "energy_above_hull_meV_per_atom": 9, "band_gap_eV": 2.12, "density_g_per_cm3": 4.29, "volume_Å3_per_atom": 19.76, "magnetic_order_without_4f_moments": "none", "dimensions_of_bonding": 3, "is_polar": false, "nearest_neighbours_Å": {"Sc–S": 2.63, "Li–S": 2.69, "Dy–S": 2.71}, "neighbours": {"Li1": "6 S at 2.78 Å [LiS₆ octahedron]", "Li2": "6 S (4 at 2.69 and 2 at 2.70 Å) [LiS₆ octahedron]", "Dy": "6 S (2 at 2.71 and 4 at 2.72 Å) [DyS₆ octahedron, angles 86 to 94°]", "Sc": "6 S at 2.63 Å [ScS₆ octahedron]", "S1": "3 Li at 2.70 Å and 3 Dy at 2.71 Å", "S2": "1 Sc at 2.63 Å, 3 Li (2 at 2.69 and 1 at 2.78 Å) and 2 Dy at 2.72 Å"}, "shortest_distances_of_other_pairs_Å": {"Li–Dy": 3.79, "Li–Sc": 3.79, "Li–Li": 3.85, "Dy–Dy": 3.85, "Dy–Sc": 3.85}, "lowest_mixture_of_other_formulas": [{"formula": "LiDyS2", "space_group": "R-3m", "share_of_atoms": 0.75, "formation_energy_eV_per_atom": -2.126, "structure_is_from": "the Materials Project"}, {"formula": "LiScS2", "space_group": "R-3m", "share_of_atoms": 0.25, "formation_energy_eV_per_atom": -2.023, "structure_is_from": "the Materials Project"}], "energy_above_that_mixture_meV_per_atom": 9}, "notes_on_the_results": {"notes": ["Through its 6 S, Li1 shares edges with 6 Li and 6 Dy, and corners with 6 Sc. Through its 6 S, Li2 shares edges with 6 Li, 4 Dy and 2 Sc, and corners with 6 Dy. Through its 6 S, Dy shares edges with 6 Li, 4 Dy and 2 Sc, and corners with 6 Li. Through its 6 S, Sc shares edges with 6 Li and 6 Dy, and corners with 6 Li.", "No moments survive from a start with parallel spins.", "Whether the band gap is direct is left open, since the calculated cell is nearly 4 copies of a smaller one, whose bands it folds together."]}, "run_times": {"relaxation_and_ground_state": ["The learned potential PET-OMat, first guess at the structure, which DFT may not use (16 atoms): 6 s on 4 vCPUs (AMD EPYC).", "Our DFT code, r²SCAN single point (16 atoms, 3×3×3 k-mesh, spin-polarised): 17 s on 4 vCPUs (Intel Xeon).", "Our DFT code, r²SCAN relaxation, 2 runs (16 atoms, 3×3×3 k-mesh): 14 s (2 steps) and 19 s (6 steps) on 4 vCPUs (Intel Xeon).", "Our DFT code, r²SCAN relaxation (16 atoms, 5×5×5 k-mesh, 2 steps): 4 s on 16 vCPUs (Intel Xeon).", "Our DFT code, r²SCAN single point with band energies (16 atoms, 3×3×3 k-mesh, bands at 49 k-points): 9 s on 16 vCPUs (Intel Xeon).", "Our DFT code, r²SCAN single point with band energies (16 atoms, 3×3×3 k-mesh, bands at 15 k-points): 15 s on 4 vCPUs (Intel Xeon).", "Together these used 8.2 vCPU-minutes."]}}